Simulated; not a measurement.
{"formula": "Cs2Li2TiO4", "space_group": "P-1", "property": "Seebeck coefficient against doping and temperature", "of": {"carriers": "holes"}, "method": {"name": "Boltzmann equation at a constant relaxation time, on r²SCAN's bands with spin–orbit coupling", "program": "The DFT code and BoltzTraP2 26.3.1", "known_error": "In our only tests with gaps over 1 eV in r²SCAN, on three oxides and TiCoSb, whose gaps reach 2.2 eV, it fell short of all 14 measured coefficients, typically by a third. Our checks add no k-points between the lines that a note describes, so a value can occasionally be off by several times what they show, above all where many bands cross near an edge, as in a supercell."}, "notes": ["Each mass is that of one parabolic band with as many holes and the same conductivity or Seebeck coefficient.", "The values without an axis are for grains of all orientations side by side. In so low a symmetry the axes are the conductivity's principal ones, which are found anew at each doping and temperature.", "While one sign of carrier conducts, the coefficient depends on how the relaxation time changes with energy, and not on its length. The second set of values has scattering in proportion to the density of states, which in doped crystals missed measurements by more, nearly always falling short, and sometimes had the wrong sign.", "Doping only moves the Fermi level in the static crystal's bands, which is crude at 10²¹ per cm³. Phonon drag and polarons are left out, and whether the crystal can be so doped or so heated isn't calculated.", "The remaining notes are on the crystal's structure and ground state.", "In a wide-gap oxide of Ti, V, Nb, Ta, Mo or W, the gap in r²SCAN is typically 0 to 15% below the measured edge of absorption, by our tests."], "caution": "Some of these results are doubtful; see the notes after them.", "structure": {"cell": {"a": 5.795, "b": 5.903, "c": 9.387, "alpha": 83.46, "beta": 74.31, "gamma": 86.66}, "sites": [["Cs", "2i", 0.0308, 0.1474, 0.2831], ["Cs", "2i", 0.2831, 0.7262, 0.0147], ["Li", "2i", 0.1932, 0.5846, 0.4248], ["Li", "2i", 0.4299, 0.1793, 0.4402], ["Ti", "2i", 0.36, 0.3189, 0.7099], ["O", "2i", 0.13, 0.3619, 0.6047], ["O", "2i", 0.2389, 0.2047, 0.8987], ["O", "2i", 0.4038, 0.8626, 0.4021], ["O", "2i", 0.4767, 0.4265, 0.291]], "relaxed_in": "r²SCAN", "starting_structure": "a calculated one from the Materials Project"}, "values": {"net_doping_per_cm3": [1e+18, 1e+19, 1e+20, 1e+21], "seebeck_coefficient_microvolt_per_K": {"300 K": [726, 528, 329, 131], "600 K": [783, 584, 386, 189], "900 K": [820, 621, 423, 226]}, "seebeck_coefficient_with_scattering_by_density_of_states_microvolt_per_K": {"300 K": [710, 511, 312, 113], "600 K": [761, 562, 364, 164], "900 K": [796, 598, 399, 201]}, "seebeck_coefficient_by_axis_microvolt_per_K": {"best conducting": {"300 K": [720, 521, 323, 127], "600 K": [781, 583, 385, 189], "900 K": [820, 621, 423, 226]}, "second": {"300 K": [729, 531, 332, 127], "600 K": [772, 574, 375, 174], "900 K": [804, 606, 407, 208]}, "third": {"300 K": [764, 566, 368, 177], "600 K": [838, 639, 441, 245], "900 K": [871, 673, 475, 276]}}, "conductivity_over_relaxation_time_1e18_per_ohm_m_s": {"300 K": [0.0043, 0.043, 0.43, 3.8], "600 K": [0.003, 0.03, 0.29, 2.7], "900 K": [0.0022, 0.022, 0.22, 2.0]}, "conductivity_over_relaxation_time_by_axis_1e18_per_ohm_m_s": {"best conducting": {"300 K": [0.0071, 0.071, 0.7, 6.1], "600 K": [0.0047, 0.047, 0.47, 4.2], "900 K": [0.0034, 0.034, 0.34, 3.2]}, "second": {"300 K": [0.0051, 0.051, 0.51, 4.6], "600 K": [0.0034, 0.034, 0.34, 3.0], "900 K": [0.0024, 0.024, 0.23, 2.1]}, "third": {"300 K": [0.00077, 0.0077, 0.077, 0.79], "600 K": [0.00078, 0.0078, 0.078, 0.78], "900 K": [0.00074, 0.0074, 0.074, 0.73]}}, "fermi_level_below_the_valence_band_top_eV": {"300 K": [-0.17, -0.11, -0.05, 0.03], "600 K": [-0.39, -0.27, -0.15, -0.02], "900 K": [-0.62, -0.44, -0.26, -0.07]}, "conductivity_mass_in_electron_masses": {"300 K": [6.5, 6.5, 6.6, 7.4], "600 K": [9.5, 9.5, 9.6, 11], "900 K": [13, 13, 13, 14]}, "seebeck_mass_in_electron_masses": {"300 K": [6.1, 6.1, 6.0, 5.0], "600 K": [4.7, 4.7, 4.7, 4.4], "900 K": [4.2, 4.2, 4.2, 4.0]}, "highest_power_factor_over_relaxation_time_1e10_W_per_m_K2_s": {"300 K": 7.4, "600 K": 9.5, "900 K": 10}, "doping_at_that_power_factor_per_cm3": {"300 K": 5e+20, "600 K": 1e+21, "900 K": 1e+21}, "seebeck_coefficient_at_that_power_factor_microvolt_per_K": {"300 K": 187, "600 K": 189, "900 K": 226}, "gap_of_these_bands_eV": 4.71}, "ground_state": {"method": "r²SCAN", "program": "dft", "energy_above_hull_meV_per_atom": 0, "magnetic_order": "none"}, "notes_on_the_results": {"notes": ["The holes are so heavy that they may hop rather than move in bands, which the calculation assumes.", "The bands have a gap of 4.71 eV, against a gap of 4.71 eV without spin–orbit coupling.", "Within 0.3 eV of their top, the valence bands have maxima at the zone-boundary point k = (0, 0.5, 0.5) (one valley), at the zone-boundary point k = (0, 0, 0.5) (one valley, 0.12 eV lower) and at a point near k = (0.04, −0.05, 0.1) (2 valleys, 0.16 eV lower). Here k is in the reciprocal axes of the conventional cell. Valleys with a barrier of under 15 meV between them count as one. Where two bands cross, the interpolation can make the crossing look like a valley.", "The sums count the calculated bands' states within 1.2 eV of the band edges, with BoltzTraP2's limit on the Fermi function's argument (fd._FD_XMAX) set to 60. For the second set, our script finds the mean squared velocity at each energy in bins of 0.005 meV, on up to eight randomly shifted k-meshes.", "BoltzTraP2 interpolated the bands from 1,042 k-points that symmetry leaves distinct, and misses further points near the edges by about 1 meV. The crystal's lattice planes lie up to 9.0 Å apart, so each k-point near a band edge was put on a line of 16 across the zone, at right angles to those planes. As a check, the sums were repeated with lines of half as many, and with a Fourier series that is smoother from one line to the next, each time with other random shifts. That changes the given tables of Seebeck coefficients and conductivities by 2% or less, with a coefficient's size taken as at least 86 μV/K and at most 500.", "The highest power factor is sought among the dopings of 10¹⁷ to 10²¹ per cm³ that give the coefficient the carriers' own sign, and leave the Fermi level within 0.5 eV of the gap. At 600 and 900 K it is still rising at one of those limits."]}, "run_times": {"this_property": ["r²SCAN+SOC single point with band energies, 3 runs (18 atoms, 36 k-points): from 19 s (bands at 20 k-points) to 43 s (bands at 93 k-points) on 16 vCPUs (AMD EPYC), summing to 99 s.", "r²SCAN+SOC single point with band energies, 4 runs (18 atoms, 36 k-points, bands at 226 k-points): 3.0 to 3.5 min each on 16 vCPUs (Intel Xeon), summing to 13 min.", "BoltzTraP2, band interpolation and Boltzmann transport, 3 runs (18 atoms, 19 bands): from 34 s (522 irreducible k-points) to 58 s (1,042 irreducible k-points) on 4 vCPUs (AMD EPYC), summing to 2.2 min.", "BoltzTraP2, band interpolation and search for valleys (18 atoms, 19 bands, 144 irreducible k-points): 3 s on 4 vCPUs (Intel Xeon).", "Together these used 4.1 vCPU-hours."]}}